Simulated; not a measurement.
{"formula": "Ba2CaGa2O6", "space_group": "I4/mmm", "property": "refractive index and optical absorption", "method": {"name": "r²SCAN by independent particles, moved to HSE06's gap, without excitons, local fields, phonons or spin–orbit coupling", "program": "dft", "known_error": "In our tests on 54 crystals with direct gaps over 1.2 eV, it missed the refractive index measured below the gap by 3% on average, while Abbe numbers were about a quarter too high, and absorption near the edge was often only half the measured."}, "notes": ["The onsets share the error of HSE06's gap. In our tests on 31 oxides and halides of Zn, Cd, Ga, In, Ge, Sn or Sb, HSE06's gap was nearly always narrower than the measured one, by 0.55 eV on average.", "The remaining notes are on the crystal's structure and ground state.", "The gap in r²SCAN is typically 20 to 30% too narrow, by our tests."], "structure": {"cell": {"a": 3.892, "c": 20.43}, "sites": [["Ba", "4e", 0, 0, 0.1782], ["Ca", "2a", 0, 0, 0], ["Ga", "4e", 0, 0, 0.4062], ["O", "4e", 0, 0, 0.3133], ["O", "8g", 0, 0.5, 0.0748]], "relaxed_in": "r²SCAN", "starting_structure": "a calculated one from the Open Quantum Materials Database"}, "values": {"refractive_index_at_long_wavelengths": 1.95, "electronic_permittivity": 3.82, "refractive_index_at_589_nm": 2.0, "refractive_index_at_589_nm_by_polarisation": {"across c": 2.02, "along c": 1.96}, "birefringence_at_long_wavelengths": 0.055, "birefringence_at_589_nm": 0.067, "abbe_number": 27, "onset_of_direct_absorption_at_1_per_μm_eV": 3.5, "onset_above_band_gap_eV": 0.68, "onset_of_direct_absorption_at_10_per_μm_eV": 5.22, "direct_absorption_at_589_nm_per_μm": 0, "efficiency_of_an_ideal_solar_cell_0.5_μm_thick_by_direct_absorption_percent": 1.0}, "ground_state": {"method": "r²SCAN", "program": "dft", "energy_above_hull_meV_per_atom": 65, "magnetic_order": "none"}, "notes_on_the_results": {"notes": ["Every transition is moved up by 1.00 eV, which makes the least direct gap 3.50 eV, as in HSE06. The band gap in HSE06 is 2.82 eV, and without phonons nothing is absorbed between the two.", "The transition across r²SCAN's least direct gap, at Γ, is allowed: its Kane energy 2|p|²/m is 3.20 eV, as a mean over polarisations (4.8 across c and 0.00 along c). That is summed over the 2 transitions within about 0.03 eV of the lowest.", "Some polarisation reaches 1 per μm at 3.50 eV, and at 3.78 eV all of them do, a spread of 0.28 eV. By axis, it is first reached at 3.50 eV across c and 3.78 eV along c.", "Up to 10 eV, the mean ε₂, smoothed by 0.1 eV, has peaks of 0.80 at 3.9 eV and 5.1 at 8.9 eV.", "Sunlight (AM1.5G) offers 2.9 mA/cm² above the band gap of 2.82 eV, of which a film 500 nm thick on a mirror, with no reflection at its front, absorbs 0.4 by direct transitions. With only the radiative loss of a perfect absorber with that gap, a film's efficiency would be 1.0%. With so indirect a gap a real film also absorbs with a phonon's help, as silicon does, and could be far more efficient."]}, "run_times": {"this_property": ["HSE06 single point with band energies (11 atoms, 64 k-points, bands at 1 k-point): 12 s on 16 vCPUs (AMD EPYC).", "r²SCAN single point with independent-particle optics (11 atoms, 100 k-points, 50-point k-mesh for the optics, 95 bands, k·p interpolation between the k-points): 30 s on 4 vCPUs (AMD EPYC).", "r²SCAN single point with independent-particle optics (11 atoms, 100 k-points, 1 k-point for the optics, 33 empty bands): 9 s on 4 vCPUs (AMD EPYC).", "Together these used 5.8 vCPU-minutes."]}}